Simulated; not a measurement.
{"formula": "BaSbBr", "space_group": "P2_1/m", "property": "Mössbauer parameters", "of": {"nucleus": "121Sb"}, "method": {"name": "r²SCAN+rVV10", "program": "dft", "known_error": "These runs use's own PAW data, which differ from the ground state's."}, "notes": ["The parameters are for atoms at rest. Velocities are for the γ ray of 37.13 keV. The coupling is eQVzz, for the ground level's tabulated quadrupole moment Q of −543 mb (Stone, IAEA, INDC(NDS)-0833, 2021).", "Spin–orbit coupling is left out, which can move the gradients at and beside Sb. In our tests it moved some heavy elements' by next to nothing, and Bi's in Bi₂Se₃ by over half.", "The remaining notes are on the crystal's structure and ground state.", "The ground state's two gaps alone don't show whether spin–orbit coupling has inverted the bands."], "caution": "The crystal's structure or ground state is in some doubt; see the notes after the results.", "values": {"sites": {"Sb": {"isomer_shift_mm_per_s": -1.03, "quadrupole_coupling_mm_per_s": 22.38, "Vzz_1e21_V_per_m2": -51.0, "asymmetry": 0.18, "Vzz_axis": "along c"}}}, "structure": {"cell": {"a": 4.576, "b": 4.437, "c": 9.991, "beta": 91.29}, "sites": [["Ba", "2e", 0.2369, 0.25, 0.2785], ["Sb", "2e", 0.7094, 0.25, 0.004], ["Br", "2e", 0.2563, 0.25, 0.6182]], "relaxed_in": "r²SCAN+rVV10", "starting_structure": "a calculated one from the Alexandria database"}, "ground_state": {"method": "r²SCAN+rVV10", "program": "dft", "energy_above_hull_meV_per_atom": 0, "magnetic_order": "none"}, "notes_on_the_results": {"notes": ["By Löwdin's projections in the DFT code, Sb's valence shell holds 1.65 s and 3.44 p electrons, of which the p orbital along the axis of Vzz holds 1.49 electrons, and the two across it 0.98 each on average. These counts move charge from anions to cations, so they compare only between sites with like neighbours, and to about 0.03 electron. In our tests such counts followed large changes of a gradient, but not always those of about 10%. In a few test crystals an s electron was worth about −19 mm/s of shift, and a p electron +1.", "The isomer shift is against InSb, from the density at the nucleus by a straight line that is fitted to the measured shifts of 16 sites. How well it ranks similar crystals hasn't been tested.", "The remaining notes are on the crystal's structure and ground state.", "The ground state's bands, in r²SCAN+rVV10, touch or overlap only slightly, and that functional can close a real gap."]}, "run_times": {"this_property": ["r²SCAN+rVV10 single point with electric field gradients (6 atoms, 1,980 k-points): 2.0 min on 4 vCPUs (Intel Xeon).", "r²SCAN+rVV10 single point with electric field gradients on a coarser k-mesh as a check (6 atoms, 968 k-points): 43 s on 4 vCPUs (Intel Xeon).", "r²SCAN+rVV10 single point (6 atoms, 196 k-points): 24 s on 4 vCPUs (Intel Xeon).", "Together these used 13 vCPU-minutes."]}}